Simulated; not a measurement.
{"material": "amorphous La₅₄Hf₄₆ oxide", "nominal_atomic_percent": {"Hf": 16.85, "La": 19.78, "O": 63.37}, "how_its_cells_were_made": "The learned potential PET-MAD-S 1.6 cooled 6 melts of about 101 atoms (starting temperature 4300 to 4500 K) at 94 to 99 K/ps, with its pressure corrected to DFT's, to 45% of their starting temperature, and then to 300 K in a few ps. VASP, in r²SCAN+rVV10 without spin, then relaxed each glass's atoms and volume at 0 K. Springs kept the hot anions from pairing. So fast a quench leaves more disorder than a real glass has, and the composition may really crystallise or unmix.", "cell": "Number 2 of 6. One cell's values scatter about the glass's.", "atoms_in_the_cell": {"Hf": 17, "La": 20, "O": 64}, "structure": {"method": "A learned potential's quench, last relaxed in r²SCAN+rVV10 by our DFT code.", "cubic_cell_side_angstrom": 11.488, "positions_angstrom": {"Hf": [[6.79, 0.94, 6.31], [0.53, 11.02, 3.24], [7.37, 8.55, 9.53], [6.45, 10.7, 0.3], [8.76, 2.39, 8.35], [1.35, 7.65, 7.19], [0.7, 6.87, 10.17], [7.83, 6.32, 4.18], [1.7, 3.31, 3.4], [3.36, 4.85, 8.38], [9.51, 10.93, 9.18], [11.04, 7.51, 4.46], [0.57, 0.8, 6.46], [6.25, 2.78, 11.4], [10.38, 3.31, 5.07], [4.35, 10.33, 7.66], [2.87, 9.51, 5.01]], "La": [[6.24, 3.35, 3.3], [3.65, 2.21, 6.06], [0.16, 1.87, 0.51], [3.96, 8.02, 10.06], [8.76, 0.92, 3.03], [8.69, 5.29, 10.73], [9.4, 6.64, 7.27], [9.89, 9.04, 1.21], [3.71, 0.78, 1.93], [3.5, 4.65, 0.45], [1.3, 10.27, 10.67], [6.35, 6.97, 1.28], [0.2, 3.66, 8.92], [9.59, 10.12, 5.95], [6.52, 4.79, 7.94], [3.29, 1.43, 9.57], [6.04, 9.8, 3.76], [3.68, 5.87, 4.8], [2.24, 7.99, 2.17], [10.91, 5.16, 1.85]], "O": [[4.08, 8.13, 4.03], [9.06, 7.71, 5.05], [7.28, 2.73, 6.97], [5.85, 8.88, 11.07], [1.92, 5.39, 3.25], [10.56, 0.27, 1.93], [7.69, 6.63, 8.94], [4.74, 6.15, 9.07], [7.67, 11.11, 4.96], [1.37, 8.42, 9.02], [1.59, 1.29, 2.86], [10.64, 0.72, 4.82], [6.51, 4.83, 0.32], [11.36, 7.3, 2.51], [2.39, 3.15, 8.03], [1.9, 7.97, 11.38], [3.64, 3.4, 4.02], [3.5, 10.42, 9.46], [0.97, 1.73, 9.86], [8.86, 9.08, 8.21], [7.8, 10.48, 10.25], [8.58, 2.9, 4.42], [10.66, 6.75, 11.37], [5.48, 0.87, 11.18], [1.17, 2.63, 5.35], [9.33, 4.39, 8.49], [7.42, 3.13, 9.76], [2.99, 8.9, 7.01], [8.34, 0.4, 7.6], [10.99, 11.1, 7.69], [4.43, 3.51, 10.01], [5.91, 5.58, 3.69], [7.55, 5.68, 6.08], [2.41, 0.6, 0.19], [4.07, 6.86, 0.9], [1.57, 7.79, 4.93], [7.43, 2.21, 1.44], [5.06, 10.4, 1.78], [10.54, 10.01, 10.62], [4.76, 2.94, 1.41], [2.03, 5.34, 10.01], [10.66, 3.95, 11.22], [10.54, 2.46, 7.03], [0.06, 6.27, 8.34], [4.54, 10.51, 5.55], [7.8, 10.5, 1.77], [5.23, 0.71, 7.57], [8.65, 5.59, 2.5], [2.47, 6.01, 7.0], [4.54, 4.33, 6.76], [11.08, 3.24, 3.18], [5.7, 1.59, 4.73], [9.71, 1.35, 9.77], [11.08, 8.21, 6.47], [2.45, 0.52, 7.25], [1.2, 10.75, 5.27], [10.66, 9.47, 3.83], [1.65, 3.54, 1.32], [10.53, 5.39, 5.04], [0.7, 9.8, 1.49], [2.54, 10.24, 3.16], [8.13, 7.7, 11.32], [5.72, 9.07, 8.33], [7.15, 7.94, 3.24]]}}, "density": {"method": "The volume that VASP's r²SCAN+rVV10 gave after the learned potential's quench.", "known_error": "It was 4% from the measured density (root mean square) in 45 oxide glasses and dense films.", "g_per_cm3": 7.49}, "thermal_conductivity": {"method": "Calculated by the harmonic theory of Allen and Feldman, in r²SCAN+rVV10 without spin, by our plane-wave PAW DFT code. That relaxed the cell's atoms again at its volume, to 0.003 eV/Å, and found its force constants by perturbation theory, at 500 eV and Γ. They were interpolated to 4×4×4 wavevectors, with the long-ranged forces of the Born charges. A mode's diffusivity sums its couplings to the others by the heat flux, and we gave that sum's delta function a Gaussian's standard deviation of 0.89 meV, which is four spacings of the lower half of the modes. The modes have Bose–Einstein statistics, and the structure is frozen at every temperature. Anharmonicity, the long free paths of sound waves, any electrons' heat and a film's interfaces are left out.", "known_error": "It usually reads low, and it failed its check on films. For about 55 bulk oxide glasses at room temperature, it gave a median 0.8 of the measured value, and 0.65 to 1.1 for eight in ten. About a quarter of those were measured as diffusivities, which we multiplied by our own heat capacities. For 19 oxide and nitride films the median was 0.8 too, but that range was 0.5 to 1.6, and it predicted the changes between one laboratory's films no better than assuming none. In–Zn and In–Ga–Zn oxides read 0.45 to 0.75, and no oxide of Hf or Zr could be checked. Other temperatures are nearly unchecked, and the cold values can be much lower still, as Si₃N₄'s was at 100 K.", "at_300_k_w_per_m_k": 0.747, "along_x_y_and_z_at_300_k_w_per_m_k": [0.744, 0.76, 0.738], "by_temperature_w_per_m_k": {"100 K": 0.408, "150 K": 0.544, "200 K": 0.639, "250 K": 0.703, "300 K": 0.747, "400 K": 0.8, "500 K": 0.828, "600 K": 0.844}}, "dielectric_response": {"method": "Perturbation theory in r²SCAN+rVV10 by our DFT code, on a shifted 2×2×2 mesh, with the ions' part from the harmonic modes at Γ. One soft mode can dominate that part in a cell.", "known_error": "These weren't themselves checked against measurements. In 356 oxide cells both constants were a median 2% above those of a method in VASP, whose static constant erred by about 25% against measured oxides. That one was 1.6 to 1.8 times too high for five of nine films with much La or Zr, and only 0.4 to 0.6 of the four highest measured constants, those of Nb₂O₅, SrTa₂O₆, LaLuO₃ and a bismuth borate.", "electronic_dielectric_constant": 4.25, "static_dielectric_constant": 22.1, "mean_born_charges_e": {"Hf": 4.81, "La": 4.15, "O": -2.58}}, "run_times": ["r²SCAN+rVV10 relaxation, perturbation theory with a field and Allen–Feldman sums in our DFT code (101 atoms): 1,017 s on 16 vCPUs (AMD EPYC)."]}